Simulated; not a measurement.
{"formula": "Fe2P", "space_group": "Pnma", "property": "vacancy", "of": {"defect": "P vacancy", "charge": 0}, "method": {"name": "r²SCAN supercell, relaxed in a fixed cell", "program": "dft", "known_error": "In 25 pure metals the vacancy's energy was 0.3 eV from the measured one on average and up to 1.1 eV off; no alloy or metallic compound was checked, and of magnetic compounds only two oxides, whose O vacancies were 0.3 and 0.9 eV too high."}, "notes": ["It is in a ferromagnetic supercell of 72 atoms that repeats every 9.5 Å.", "In the compound the chemical potential of P is at most its element's, and wherever it is lower, the vacancy costs less by as much.", "The remaining notes are on the crystal's structure and ground state.", "r²SCAN puts the magnetic metals Cr, Fe and Co too low in energy beside many of their compounds, so one that has been made can seem unstable, most of all where that element is among its competing phases.", "r²SCAN can give a metal moments that are too large, or that the real one lacks, and can choose the wrong order."], "structure": {"cell": {"a": 5.948, "b": 3.422, "c": 6.542}, "sites": [["Fe", "4c", 0.0227, 0.25, 0.1642], ["Fe", "4c", 0.146, 0.25, 0.5665], ["P", "4c", 0.278, 0.25, 0.8739]], "relaxed_in": "r²SCAN", "starting_structure": "a calculated one from the Materials Cloud three-dimensional crystals database, as copied in the data set Massive Atomic Diversity"}, "values": {"formation_energy_with_its_atom_put_in_its_element_eV": 2.33, "the_same_with_no_atom_moved_eV": 3.41, "element_as": "black P (space group Cmce; measured enthalpies usually start from red P or else from white P, which lies higher)", "change_of_net_moment_muB": 5.6}, "ground_state": {"method": "r²SCAN", "program": "dft", "energy_above_hull_meV_per_atom": 7, "magnetic_order": "ferromagnetic"}, "notes_on_the_results": {"notes": ["Relaxing moves the nearest atoms: 9 Fe by between 0.37 Å inwards and 0.02 Å outwards. The distances that shorten by 0.4 Å or more, to under 3.6 Å, are 1 Fe–Fe from 3.42 to 2.82 Å and 2 Fe–Fe from 3.89 to 3.29 Å.", "A learned potential (PET-OMat) gave DFT its first guess. It also pushed the atoms around this vacancy to look for other minima, and the lowest that it reached in that way led DFT to a higher form. From the undistorted crystal, DFT reached the same energy. Also relaxed: the same site from a pushed guess, 0.08 eV higher (its largest move is Fe's 1.03 Å and its shortest new contact is Fe–Fe at 2.74 Å)."]}, "run_times": {"this_property": ["The learned potential PET-OMat, relaxations of a supercell with a vacancy (71 atoms, 1 defect position): 58 s on 16 vCPUs (AMD EPYC).", "r²SCAN relaxation in a fixed cell, 4 runs (24 k-points, spin-polarised): from 4.4 min (72 atoms, 5 steps) to 5.2 min (71 atoms, 7 steps) on 16 vCPUs (AMD EPYC), summing to 20 min.", "r²SCAN single point, 4 runs (spin-polarised): from 81 s (12 atoms, 1,080 k-points) to 14 min (71 atoms, 180 k-points) on 16 vCPUs (AMD EPYC), summing to 31 min.", "r²SCAN single point (12 atoms, 144 k-points, spin-polarised): 18 s on 4 vCPUs (AMD EPYC).", "Together these used 14 vCPU-hours.", "Its runs, timed or not, include those on the perfect crystal, but not any shared ones behind its element's energy."]}}